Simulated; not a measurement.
{"formula": "TlMnInCl4", "space_group": "P2_1/m", "property": "electric field gradients and quadrupole couplings", "method": {"name": "r²SCAN+U+rVV10 (U = 1.7 eV on Mn)", "program": "dft", "known_error": "In our tests on 74 crystals, none a known magnet or with a U, 83 quadrupole couplings lay typically 10% from the measured ones, but small ones can be far off, and in four salts with nearly degenerate d orbitals Fe's Mössbauer splittings were mostly 1.6 to 3 times too large."}, "notes": ["The gradients are for atoms at rest. Vzz is the tensor's principal value of largest size. A coupling is the size of eQVzz/h, for the isotope's tabulated quadrupole moment Q (Stone, IAEA, INDC(NDS)-0833, 2021). A site's number counts its element's sites in the structure's order.", "Spin–orbit coupling is left out, which can move the gradients at and beside Tl and In. In our tests it moved some heavy elements' by next to nothing, and Bi's in Bi₂Se₃ by over half.", "We haven't compared a gradient at Tl with measurement, so the known error doesn't cover it.", "The gradients are those of the magnetic state, whose order, uneven filling of the orbitals or slight distortion can give a site a gradient or an asymmetry that the structure's symmetry forbids. Where it makes a site's atoms differ, the largest is given. An NQR line leaves out the hyperfine field of that order, which would split it.", "The remaining notes are on the crystal's structure and ground state.", "In our tests on five chlorides and bromides, the gap in r²SCAN with a U was up to 1.5 eV too narrow.", "With spin–orbit coupling a gap in r²SCAN+U+rVV10 is usually too narrow, so it needn't be nearer the real one than the gap without.", "r²SCAN+U+rVV10 can choose the wrong magnetic order, or give one to a crystal that really has none."], "caution": "Some of these results are doubtful; see the notes after them.", "values": {"sites": {"Tl": {"Vzz_1e21_V_per_m2": -8.05, "asymmetry": 0.64}, "Mn": {"Vzz_1e21_V_per_m2": -1.33, "asymmetry": 0.89, "isotope": "55Mn", "quadrupole_coupling_size_MHz": 10.6, "highest_NQR_line_MHz": 2.87}, "In": {"Vzz_1e21_V_per_m2": -2.48, "asymmetry": 0.23, "isotope": "115In", "quadrupole_coupling_size_MHz": 46.3, "highest_NQR_line_MHz": 7.69}, "Cl1": {"Vzz_1e21_V_per_m2": 7.45, "asymmetry": 0.07, "Vzz_axis": "towards a neighbouring Mn", "isotope": "35Cl", "quadrupole_coupling_size_MHz": 14.7, "highest_NQR_line_MHz": 7.37}, "Cl2": {"Vzz_1e21_V_per_m2": 5.34, "asymmetry": 0.3, "Vzz_axis": "towards a neighbouring Mn", "isotope": "35Cl", "quadrupole_coupling_size_MHz": 10.6, "highest_NQR_line_MHz": 5.36}, "Cl3": {"Vzz_1e21_V_per_m2": 3.34, "asymmetry": 0.86, "Vzz_axis": "towards a neighbouring Mn", "isotope": "35Cl", "quadrupole_coupling_size_MHz": 6.6, "highest_NQR_line_MHz": 3.69}}}, "structure": {"cell": {"a": 6.74, "b": 6.964, "c": 9.085, "beta": 110.12}, "sites": [["Tl", "2e", 0.1893, 0.25, 0.0265], ["Mn", "2e", 0.7967, 0.25, 0.2227], ["In", "2e", 0.301, 0.25, 0.5726], ["Cl", "2e", 0.555, 0.25, 0.3555], ["Cl", "2e", 0.6258, 0.25, 0.9484], ["Cl", "4f", -0.0376, 0.4924, 0.7072]], "relaxed_in": "r²SCAN+U+rVV10 (U = 1.7 eV on Mn)", "starting_structure": "a calculated one from the Alexandria database"}, "ground_state": {"method": "r²SCAN+U+rVV10", "program": "dft", "energy_above_hull_meV_per_atom": 76, "magnetic_order": "antiferromagnetic"}, "notes_on_the_results": {"notes": ["By Löwdin's projections, Cl1's p orbital along the axis of Vzz holds 1.77 electrons, and the two across it 1.88 each on average; Cl2's p orbital along the axis of Vzz holds 1.80 electrons, and the two across it 1.87 each on average; Cl3's p orbital along the axis of Vzz holds 1.83 electrons, and the two across it 1.84 each on average. These counts move charge from anions to cations, so they compare only between sites with like neighbours, and to about 0.03 electron. In our tests an imbalance of under 0.2 electron followed the gradient poorly.", "Where the asymmetry is near 1, Vzz's sign and axis say little.", "The remaining notes are on the crystal's structure and ground state.", "The ground state's band edges weren't searched for again with spin–orbit coupling, so its gap with that may be too wide."]}, "run_times": {"this_property": ["r²SCAN+U+rVV10 single point with electric field gradients (28 atoms, 48 k-points, spin-polarised): 88 s on 16 vCPUs (Intel Xeon).", "r²SCAN+U+rVV10 single point (28 atoms, 48 k-points, spin-polarised): 2.4 min on 16 vCPUs (Intel Xeon).", "Together these used 62 vCPU-minutes."]}}